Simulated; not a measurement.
{"formula": "Ca2Pt5Si3", "space_group": "Ibam", "property": "electric field gradients and quadrupole couplings", "method": {"name": "r²SCAN", "program": "dft", "known_error": "These runs use's own PAW data, which differ from the ground state's."}, "notes": ["The gradients are for atoms at rest. Vzz is the tensor's principal value of largest size. A coupling is the size of eQVzz/h, for the isotope's tabulated quadrupole moment Q (Stone, IAEA, INDC(NDS)-0833, 2021). A site's number counts its element's sites in the structure's order.", "Spin–orbit coupling is left out, which can move the gradients at and beside Pt. In our tests it moved some heavy elements' by next to nothing, and Bi's in Bi₂Se₃ by over half."], "caution": "Some of these results are doubtful; see the notes after them.", "values": {"sites": {"Ca": {"Vzz_1e21_V_per_m2": 2.1, "asymmetry": 0.25, "isotope": "43Ca", "quadrupole_coupling_size_MHz": 2.08, "highest_NQR_line_MHz": 0.442}, "Pt1": {"Vzz_1e21_V_per_m2": -10.9, "asymmetry": 0.32, "Vzz_axis": "along b"}, "Pt2": {"Vzz_1e21_V_per_m2": 20.3, "asymmetry": 0.13, "Vzz_axis": "along a"}, "Pt3": {"Vzz_1e21_V_per_m2": -9.9, "asymmetry": 0.21, "Vzz_axis": "at 60° to its shortest bond (to Si)"}, "Si1": {"Vzz_1e21_V_per_m2": -1.92, "asymmetry": 0.38}, "Si2": {"Vzz_1e21_V_per_m2": -2.46, "asymmetry": 0.01}}}, "structure": {"cell": {"a": 9.532, "b": 13.044, "c": 5.73}, "sites": [["Ca", "8j", 0.2343, 0.3682, 0], ["Pt", "4a", 0, 0, 0.25], ["Pt", "8g", 0, 0.2173, 0.25], ["Pt", "8j", 0.1143, 0.6202, 0], ["Si", "4b", 0.5, 0, 0.25], ["Si", "8j", 0.1414, 0.1129, 0]], "relaxed_in": "r²SCAN", "starting_structure": "a guess, made by putting other elements into another crystal's structure, and relaxing or resizing it with learned potentials"}, "ground_state": {"method": "r²SCAN", "program": "dft", "energy_above_hull_meV_per_atom": 17, "magnetic_order": "none"}, "notes_on_the_results": {"notes": ["By Löwdin's projections in the DFT code, Pt1's d orbitals hold 8.99 electrons, and dxy + dx²−y² − (dxz + dyz)/2 − dz² is +0.03, with z along the axis of Vzz; Pt2's d orbitals hold 9.02 electrons, and dxy + dx²−y² − (dxz + dyz)/2 − dz² is −0.07, with z along the axis of Vzz; Pt3's d orbitals hold 8.99 electrons, and dxy + dx²−y² − (dxz + dyz)/2 − dz² is −0.01, with z along the axis of Vzz. These counts move charge from anions to cations, so they compare only between sites with like neighbours, and to about 0.03 electron. A positive imbalance makes Vzz more positive, but uneven p orbitals, which aren't counted, often outweigh it.", "The gradient at Pt1, Pt2 and Pt3 is what is left of large parts that cancel.", "At Ca, Si1 and Si2, a coarser mesh of k-points may change the gradient by up to a quarter, or by 0.04 × 10²¹ V/m² where it is small.", "We haven't compared a gradient at Pt1, Pt2 and Pt3 with measurement, so the known error doesn't cover it."]}, "run_times": {"this_property": ["r²SCAN single point with electric field gradients (20 atoms, 576 k-points): 4.2 min on 4 vCPUs (Intel Xeon).", "r²SCAN single point with electric field gradients on a coarser k-mesh as a check (20 atoms, 288 k-points): 1.9 min on 4 vCPUs (Intel Xeon).", "r²SCAN single point (20 atoms, 288 k-points): 28 s on 16 vCPUs (AMD EPYC).", "Together these used 32 vCPU-minutes."]}}